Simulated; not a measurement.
{"formula": "MgZrZn6", "space_group": "Amm2", "property": "relaxed structure and formation energy", "method": {"name": "r²SCAN", "program": "dft", "known_error": "On alloys and other crystals with few anions or none in our tests, it missed measured formation enthalpies by 0.05 eV per atom and volumes by 1.5% on average. Its competing phases and elements may have used any of our builds. Put on one zero, their energies agreed within 0.13 meV per atom in nine of ten, but about one magnetic run in fifty ended in another state."}, "notes": ["A learned potential took the relaxation's first steps, and DFT finished it. No distortion of lower symmetry was looked for, except any that an order of spins or orbitals brings, so the crystal may be unstable against one.", "The hull is built from a list of measured and predicted phases of these elements, in the same method. Most of those were relaxed by a learned potential and then loosely by DFT, which in a few left the potential's cell as it was.", "In our tests the cohesive energies of 22 transition metals missed by 0.4 eV per atom on average, and a compound carries its elements' errors in proportion.", "The states at the Fermi level are averaged over about 0.1 eV.", "A label such as Zn1 counts that element's sites, in the structure's order.", "The formation energy is relative to hcp Mg, ω-Zr (lower in r²SCAN than its usual form) and hcp Zn.", "Our list of phases has no other structure of this formula, so none was compared."], "values": {"formation_energy_eV_per_atom": -0.186, "energy_above_hull_meV_per_atom": 57, "cohesive_energy_eV_per_atom": 2.21, "band_gap_eV": 0.0, "states_at_fermi_level_per_eV_per_atom": 0.32, "unenhanced_sommerfeld_coefficient_mJ_per_K2_per_mol_of_atoms": 0.76, "density_g_per_cm3": 6.6, "volume_Å3_per_atom": 15.97, "magnetic_order": "none", "dimensions_of_bonding": 3, "is_polar": true, "nearest_neighbours_Å": {"Zn–Zn": 2.61, "Zr–Zn": 2.8, "Mg–Zn": 2.81}, "neighbours": {"Mg": "12 Zn (10 at 2.81 to 2.90 and 2 at 3.25 Å) and 2 Zr at 3.19 Å", "Zr": "12 Zn at 2.80 to 3.25 Å and 2 Mg at 3.19 Å", "Zn1": "8 Zn (4 at 2.62, 2 at 2.83 and 2 at 2.89 Å), 2 Zr at 2.80 Å and 2 Mg at 3.25 Å [distorted anticuboctahedron]", "Zn2": "8 Zn (4 at 2.61, 2 at 2.85 and 2 at 2.86 Å), 2 Mg at 2.81 Å and 2 Zr at 3.25 Å [distorted anticuboctahedron]", "Zn3": "7 Zn at 2.61 to 2.89 Å, 2 Mg at 2.82 and 2.90 Å and 2 Zr at 2.86 Å", "Zn4": "7 Zn at 2.62 to 2.86 Å, 2 Zr at 2.81 and 2.91 Å and 2 Mg at 2.87 Å"}, "lowest_mixture_of_other_formulas": [{"formula": "MgZrZn4", "space_group": "P6/mmm", "share_of_atoms": 0.491, "formation_energy_eV_per_atom": -0.294, "structure_is_by_analogy": true}, {"formula": "Zr5Zn39", "space_group": "C2/m", "share_of_atoms": 0.379, "formation_energy_eV_per_atom": -0.203, "structure_is_from": "the Materials Project"}, {"formula": "MgZn2", "space_group": "P6_3/mmc", "share_of_atoms": 0.129, "formation_energy_eV_per_atom": -0.165, "structure_is_from": "the Materials Project"}], "energy_above_that_mixture_meV_per_atom": 57}, "structure": {"cell": {"a": 4.257, "b": 6.428, "c": 9.339}, "sites": [["Mg", "2a", 0, 0, 0], ["Zr", "2b", 0.5, 0, 0.2546], ["Zn", "2a", 0, 0, 0.4492], ["Zn", "2b", 0.5, 0, 0.8038], ["Zn", "4d", 0, 0.2057, 0.7242], ["Zn", "4e", 0.5, 0.2051, 0.5321]], "relaxed_in": "r²SCAN", "before_relaxation": {"source": "a calculated one from the Alexandria database", "space_group": "Amm2", "cell": {"a": 4.324, "b": 6.486, "c": 9.432}, "sites": [["Mg", "2a", 0, 0, 0], ["Zr", "2b", 0.5, 0, 0.253], ["Zn", "2a", 0, 0, 0.4464], ["Zn", "2b", 0.5, 0, 0.8026], ["Zn", "4d", 0, 0.2071, 0.7235], ["Zn", "4e", 0.5, 0.2073, 0.5304]]}}, "notes_on_the_results": {"notes": ["No lower state came from starting with parallel or opposed spins."]}, "run_times": {"relaxation_and_ground_state": ["The learned potential PET-MAD, first guess at the structure, which DFT may not use (8 atoms): 12 s on 4 vCPUs (AMD EPYC).", "r²SCAN single point, 8 runs (8 atoms): from 11 s (252 k-points, light settings) to 27 s (672 k-points) on 4 vCPUs (AMD EPYC), summing to 2.2 min.", "r²SCAN single point, 5 runs (16 atoms, spin-polarised, light settings): from 11 s (144 k-points) to 14 s (126 k-points) on 16 vCPUs (AMD EPYC), summing to 62 s.", "r²SCAN relaxation, 2 runs (8 atoms): 10 s (288 k-points, 6 steps) and 15 s (672 k-points, 4 steps) on 16 vCPUs (AMD EPYC).", "r²SCAN single point with band energies (8 atoms, 336 k-points, bands at 275 k-points): 14 s on 16 vCPUs (AMD EPYC).", "Together these used 36 vCPU-minutes."]}}